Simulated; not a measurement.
{"formula": "Ba2CrO4", "space_group": "Pnma", "property": "lattice thermal conductivity", "of": {"temperature_K": 600}, "method": {"name": "the phonons' Boltzmann equation by relaxation times, with three-phonon and isotope scattering but none by spins, and wave-like tunnelling between branches, on forces from r²SCAN+U", "program": "The DFT code and phono3py 4.13, with our own scripts for the force constants", "known_error": "In our tests near 300 K, some in PBEsol, crystals that were too anharmonic for this method or had imaginary modes came out at 0.3 to 4 times the measured value."}, "notes": ["The crystal is taken as perfectly ordered, and any mixing of its elements on one kind of site, as in a solid solution, would usually lower the conductivity, and greatly if their masses differ widely.", "An element's sites are numbered in the order in which the structure lists them.", "Wavevectors q are in the reciprocal axes of the conventional cell.", "The remaining notes are on the crystal's structure and ground state.", "In our tests on oxides, the gap in r²SCAN with a U missed measured ones by 0.5 eV on average, and was about as often too wide as too narrow.", "r²SCAN+U can choose the wrong magnetic order, or give one to a crystal that really has none."], "caution": "Some of these results are doubtful; see the notes after them.", "values": {"conductivity_W_per_m_K": null}, "structure": {"cell": {"a": 7.637, "b": 5.9, "c": 10.526}, "sites": [["Ba", "4c", 0.0059, 0.25, 0.1961], ["Ba", "4c", 0.3494, 0.25, 0.9262], ["Cr", "4c", 0.2816, 0.25, 0.5783], ["O", "4c", 0.0107, 0.25, 0.9197], ["O", "4c", 0.1888, 0.25, 0.4217], ["O", "8d", 0.1915, 0.0046, 0.648]], "relaxed_in": "r²SCAN+U (U = 1 eV on Cr)", "starting_structure": "a calculated one from the Materials Project"}, "ground_state": {"method": "r²SCAN+U", "program": "dft", "energy_above_hull_meV_per_atom": 0, "magnetic_order": "ferrimagnetic", "kind_of_order_is_decided_in_this_method": false}, "notes_on_the_results": {"notes": ["The conductivity isn't settled, since the fitted force constants give imaginary phonons, among them one of 11i cm⁻¹ at q = (0, 0, 1/3) (in the Brillouin zone of Pnma), moving the atoms mostly along b, with 62% of its kinetic energy on Ba (35% on Ba2 and 27% on Ba1), 26% on O (11% on O1 and 11% on O3) and 12% on Cr, so the crystal may be unstable at 0 K in this method, though the error from the fit or the k-points can be as large in a soft mode.", "With the imaginary modes simply left out, phono3py gives 0.68 W/(m K) at 600 K, as a mean over directions, with principal values from 0.54 to 0.78. That is by relaxation times and tunnelling, and without four-phonon scattering. It may be far off, and counts as no value. In our test in DFT, five real crystals with modes of up to 110i cm⁻¹ came out at 0.3 to 1.9 times their measured conductivities.", "The forces are those of the ferrimagnetic state that was calculated, at 0 K. Its spins or orbitals then have less symmetry than the crystal, so the fit averages the force constants over their domains, and misses the harmonic forces by 0.2%. Heat that the spins carry is left out, and so is their scattering of phonons. That scattering would lower the lattice's part, above all where the spins are disordered. In our test at 300 K, MnF₂, MnO and MnTe, and NiO and Fe₂O₃ with a U, came out at 0.7 to 1.4 times their measured conductivities, but Cr₂O₃ at 3.4 times.", "Its harmonic spectrum, by frozen waves, leaves it unsettled whether any mode is imaginary. The lowest came out at 9i cm⁻¹ at q = (0, 0, 1/3).", "The remaining notes are on the crystal's structure and ground state.", "The magnetic order is undecided, since the lowest states are too close to rank with confidence.", "The gap depends on the order: in r²SCAN+U and on the same k-points, another state, with opposed spins and no net moment, has a gap that is 0.08 eV wider."]}, "run_times": {"this_property": ["Drawing of randomly displaced supercells: 2 s on 4 vCPUs (AMD EPYC).", "r²SCAN+U single point, 54 runs (spin-polarised): from 42 s (84 atoms, 6 k-points) to 3.8 min (140 atoms, 9 k-points) on 16 vCPUs (AMD EPYC), summing to 86 min.", "PBEsol+U single point, 2 runs (28 atoms, 24 k-points, spin-polarised): 38 to 50 s each on 4 vCPUs (AMD EPYC).", "PBEsol+U single point (28 atoms, 90 k-points, spin-polarised): 40 s on 16 vCPUs (AMD EPYC).", "PBEsol+U search for the lowest filling of the orbitals (28 atoms, 8 k-points, spin-polarised, light settings): 32 s on 4 vCPUs (AMD EPYC).", "PBEsol+U relaxation (28 atoms, 24 k-points, spin-polarised, 6 steps): 33 s on 16 vCPUs (AMD EPYC).", "PBEsol+U single point with band energies, 2 runs (28 atoms, 90 k-points, spin-polarised): 59 s (bands at 15 k-points) and 84 s (bands at 74 k-points) on 16 vCPUs (AMD EPYC).", "PBEsol+U DFPT permittivity and Born charges with their ground state (28 atoms, 48 k-points, further k-points of its own for the field's response, spin-polarised): 2.8 min on 16 vCPUs (Intel Xeon).", "phono3py, harmonic phonons, after a fit of force constants to given forces (28 atoms, 175 q-points): 95 s on 16 vCPUs (AMD EPYC).", "phono3py, phonon Boltzmann transport by relaxation times with three-phonon scattering, after a fit of force constants to given forces (28 atoms, 175 q-points): 3.4 min on 16 vCPUs (AMD EPYC).", "Together these used 26 vCPU-hours."]}}